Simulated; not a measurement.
{"formula": "MnGaF5", "space_group": "C2/c", "property": "magnetocrystalline anisotropy and orbital moments", "method": {"name": "r²SCAN with spin–orbit coupling, in the projected form, by second variation", "program": "dft", "known_error": "On insulators with first-row d³ or high-spin d⁵ ions in our tests, it missed the measured anisotropy by up to 0.35 meV per magnetic atom. On eight of those in the DFT code, second variation missed by up to 0.13 meV, which was half of that crystal's measured value, and gave the wrong sign for one with a tiny anisotropy. r²SCAN has no unique form for spins that can tilt. On 60 random magnets with small cells, in the DFT code but with older PAW data and coarser k-meshes, the spin–orbit part in its multicollinear form, which we trust less, differed from the projected form's by a median of 21%, and had the other sign for 6. In the projected form, second variation came within 10% of self-consistent runs for 56 of the 58 of those that had both."}, "notes": ["These values belong to the calculated collinear order, which may well not be the real one, and another order would have others.", "Spin–orbit coupling is added to the collinear state by second variation. In r²SCAN the spin moments within atomic spheres are Mn ±4.18 μB. This calculation leaves out the U, so its moments and gap differ from the ground state's. Without spin–orbit coupling, and on a rough k-mesh, the gap is about 3.1 eV.", "The anisotropy is for 0 K, and includes the dipolar energy.", "The remaining notes are on the crystal's structure and ground state.", "In our tests on five chlorides and bromides, the gap in r²SCAN with a U was up to 1.5 eV too narrow. We have tested no fluoride, whose gap may be several eV too narrow.", "r²SCAN+U can choose the wrong magnetic order, or give one to a crystal that really has none."], "caution": "Some of these results are doubtful; see the notes after them.", "values": {"anisotropy_constant_MJ_per_m3": 0.0063, "anisotropy_energy_meV_per_magnetic_atom": 0.0035, "easy_axis": "[1 0 0.28]", "hard_axis": "[0.19 0 1]", "direction_is_clear_of_the_known_error": false}, "structure": {"cell": {"a": 8.593, "b": 6.228, "c": 7.411, "beta": 115.74}, "sites": [["Mn", "4e", 0, 0.4629, 0.25], ["Ga", "4a", 0, 0, 0], ["F", "4e", 0, 0.0862, 0.25], ["F", "8f", 0.0209, 0.2972, 0.9687], ["F", "8f", 0.2375, 0.0336, 0.6266]], "relaxed_in": "r²SCAN+U (U = 1.7 eV on Mn)", "starting_structure": "a calculated one from the Alexandria database"}, "ground_state": {"method": "r²SCAN+U", "program": "dft", "energy_above_hull_meV_per_atom": 10, "magnetic_order": "antiferromagnetic"}, "notes_on_the_results": {"notes": ["In the calculated order, spins are opposed in all of the Mn–Mn pairs at 3.73 Å and in all at 5.04 Å. The real crystal's pattern can be another.", "The easiest direction comes out as [1 0 0.28]. Spins along b cost 0.0035 meV per magnetic atom more, and along [0.19 0 1], the hardest, 0.0794. The barrier between the first two is K = 0.0063 MJ/m³. K is less than semilocal functionals usually miss by in an insulator, so which direction is easier isn't settled.", "In meV per magnetic atom, the energy along b less that along [1 0 0.28] is made of −0.0049 from spin–orbit coupling in second variation and +0.0084 from the dipolar fields between the atoms (without a sample's shape). Half the change in each element's spin–orbit energy is Mn +0.0083, Ga +0.0003, F −0.0127. That splits what two elements cause together equally between them, and would add up to the first part if second order were exact.", "Orbital moments projected on orthogonalised (Löwdin) atomic orbitals are all under 0.002 μB.", "The dipolar part is summed over the spin density of the run without spin–orbit coupling. It leaves out each atom's field on itself, taking an atom to be all the points that lie nearest to it. With touching spheres as the atoms, it would be −0.0069 meV per magnetic atom, in place of +0.0084.", "In its projected form, r²SCAN sees the spin density only along the direction that is being tested, so a tilt of the spins away from that direction has no exchange field.", "The finest k-mesh has 504 points, with a smearing of 0.05 eV. The directions are compared by their free energies at that smearing. The PAW data and the cutoff, of 627 eV, are the defaults of the DFT code.", "The remaining notes are on the crystal's structure and ground state.", "Only estimates put some other structures of this formula higher, so one may still be lower. They rest on stored DFT results in the DFT code's r²SCAN+U+rVV10, shifted by a fit to the scale of the DFT code's r²SCAN+U. Only the shift depends on structures that a learned potential relaxed."]}, "run_times": {"this_property": ["r²SCAN single point (14 atoms, 63 k-points, spin-polarised): 19 s on 4 vCPUs (Intel Xeon).", "NumPy and SciPy, dipolar sum over the spin density: 9 s on 4 vCPUs (Intel Xeon).", "r²SCAN single point with force-theorem magnetic anisotropy, continued from the converged state (14 atoms, 63 k-points, 504-point k-mesh for the non-self-consistent bands, spin-polarised): 3.0 min on 4 vCPUs (Intel Xeon).", "Together these used 14 vCPU-minutes."]}}